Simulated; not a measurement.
{"material": "amorphous SiO₂/largely crystalline HfO₂ with an oxide layer of 50% Ga and 50% Tc", "family": "dipole layers between amorphous silica and largely crystalline hafnia", "design": {"dopant": "Ga", "codopant": "Tc", "share": 50}, "added_cations_1e14_per_cm2": {"Ga": 3.63, "Tc": 3.63}, "method": "Learned potentials made this structure. NEP89 quenched the two films, and PET-MAD relaxed them, and then, with every mass set to 25 u, melted the middle of the stack at 5000 K, held it at 3200 K for 4.5 ps, cooled it to 1400 K in 9 ps and then to 100 K, and relaxed it. r²SCAN at 500 eV (PAW, Γ point, dipole correction) then relaxed it for up to 12 steps, towards 0.12 eV/Å. Atoms tagged 0 stayed where the potentials put them, and those tagged 2 moved as one body. The undoped stacks' and crystalline oxides' values were calculated beforehand in the DFT code, with the same PAW files. A threshold shift is the vacuum step of a blank, which is the same stack with a layer of HfO₂, less this stack's. In trials with Tc alone, no chain of bonds joined the silica to the hafnia in 8 of 11 cells. The shift of such a cell is that of two separate faces with the oxide between them, and not of a bonded gate stack.", "check_against_measurements": "This method missed its check: for six elements, differences between mean shifts were 0.32 V off, where 0.25 was allowed and predicting no change gives 0.44. That supports a large change's direction, and not its size. The other quantities are unchecked. No measured shift was compared for Ga. No measured shift was compared for Tc.", "limits": "There is no silicon channel, gate metal or fixed charge, and the layer was put at the interface by hand. The potentials have no explicit long-range electrostatics. PET-MAD's energies favour large dipoles more than r²SCAN's do, so it probably exaggerates differences between layers. The slab's free faces can set its gap. The melt's height is fixed by an assumed volume for each oxide, which the added thickness mostly repeats.", "note": "This is one small glass. Its step scatters from glass to glass by 0.6 to 1.2 V, depending on the layer, so only the mean of many is a prediction. A state's shares are as the DFT code divides it among the atoms, and another division would give other shares.", "zero_of_the_shifts": "The blank only adds HfO₂ to HfO₂, which should shift nothing, yet its vacuum step lies 0.26 ± 0.05 V from that of the stack with no layer, for an unknown cause. So the zero of these shifts is unsure by about that much, and those from the blank were mostly more negative than the measured ones. This layer's mean shift is negative from the blank and positive from the stack with no layer, so the calculation doesn't show which way it moves a threshold.", "threshold_shift_of_all_cells_V": {"mean": -0.066, "standard_error": 0.079, "cells": 108, "mean_from_the_stack_with_no_layer": 0.228}, "r2SCAN": {"vacuum_step_hafnia_less_silica_eV": -2.138, "slab_gap_eV": 1.282, "highest_filled_state_shares": {"O": 0.95, "Si": 0.03, "Hf": 0.01, "Ga": 0.01, "Tc": 0.0}, "lowest_empty_state_shares": {"O": 0.48, "Si": 0.0, "Hf": 0.03, "Ga": 0.0, "Tc": 0.49}, "threshold_shift_V": 1.591, "largest_force_left_eV_per_angstrom": 0.49, "dopants": {"Ga": {"effective_coordination_number": 3.87, "oxygen_bond_angstrom": 1.845, "share_of_its_oxygens_on_Si": 0.33, "share_of_its_oxygens_on_Hf": 0.53}, "Tc": {"effective_coordination_number": 3.97, "oxygen_bond_angstrom": 1.725, "share_of_its_oxygens_on_Si": 0.0, "share_of_its_oxygens_on_Hf": 0.5}}, "Si_O_Si_bridges": 43, "oxygens_on_one_Si": 10, "O_O_bonds": 0}, "structure_from_the_learned_potentials": {"cell_angstrom": [10.5, 10.5, 31.0], "elements": "O O Si Si O O O O O Si O O O Si Si Si O O Si O Si O O Si O Si O Si O O O O O O O Si Si O Si O Si Si Si O O O Si Si O Si O O O O Si O O Si O O O O O O Si O O O O O Si O Hf O O O O Hf Hf Hf O O O O O Hf O Hf O Hf O O O O Hf Hf O O Hf O O O Hf Hf Hf O O O O Hf O O Hf O O Hf Hf O O O O O O O O Hf O Hf O O O O Hf O O O Hf Hf O Hf O O Hf O O O O O O O Ga O O Tc O O Ga Tc O Tc O Ga O O O Tc O Ga O O O O", "tags": "0101110001010011111010110011101101100000001000010100000110111011010100112212122211112121211122221212111212221122211211221221111211121221222112121111111111111111111111111111", "positions_angstrom": [[4.548, 9.423, 6.52], [9.856, 3.492, 9.571], [1.286, 8.733, 9.13], [0.608, 2.548, 10.023], [3.591, 1.742, 13.553], [4.552, 9.993, 12.695], [8.358, 1.677, 8.691], [8.595, 7.397, 7.984], [8.01, 4.345, 7.796], [4.525, 6.463, 10.514], [7.079, 8.586, 6.031], [0.28, 1.456, 11.175], [4.397, 6.359, 8.908], [4.321, 5.8, 7.411], [5.448, 8.672, 12.433], [3.355, 0.555, 12.496], [8.795, 8.581, 10.259], [5.248, 7.76, 13.766], [9.545, 5.881, 11.861], [0.946, 1.65, 8.673], [9.35, 7.292, 9.416], [2.76, 8.645, 8.442], [5.895, 1.219, 9.906], [4.563, 10.384, 17.303], [8.089, 6.135, 5.805], [7.242, 4.876, 6.451], [7.044, 9.029, 12.235], [4.419, 1.914, 9.987], [4.39, 3.969, 15.824], [6.336, 0.711, 5.549], [4.825, 7.951, 11.099], [3.158, 5.846, 11.124], [6.229, 2.314, 7.588], [7.024, 3.348, 11.848], [1.136, 7.033, 17.834], [0.662, 1.818, 7.062], [0.393, 9.435, 6.455], [3.767, 2.085, 8.523], [6.037, 2.273, 5.99], [2.039, 2.406, 6.486], [8.977, 3.139, 8.26], [6.831, 1.205, 8.589], [0.598, 10.446, 11.689], [0.237, 0.528, 6.156], [6.647, 10.227, 7.968], [4.456, 2.57, 5.85], [3.451, 2.866, 7.105], [8.608, 8.701, 11.875], [1.895, 8.942, 6.013], [1.898, 4.935, 11.598], [9.952, 2.892, 6.977], [6.951, 3.549, 5.479], [3.434, 4.455, 7.387], [9.718, 8.455, 5.862], [8.378, 7.651, 6.397], [3.437, 1.066, 10.942], [2.1, 4.414, 13.115], [3.227, 8.516, 6.868], [9.714, 9.837, 12.311], [4.792, 3.064, 18.41], [1.842, 10.49, 12.747], [3.613, 6.975, 6.541], [4.634, 3.375, 10.613], [5.84, 5.611, 10.944], [6.135, 9.835, 6.47], [8.955, 5.995, 10.317], [0.512, 7.299, 9.306], [9.031, 7.281, 12.557], [0.296, 9.447, 8.068], [5.799, 5.492, 6.845], [5.667, 4.14, 11.59], [1.232, 9.526, 10.509], [1.527, 0.131, 23.991], [5.362, 8.886, 23.512], [4.524, 6.52, 20.729], [0.159, 0.135, 25.464], [9.588, 7.139, 21.659], [9.364, 1.881, 25.092], [1.526, 7.131, 23.99], [9.364, 8.88, 25.094], [7.271, 3.574, 21.907], [10.059, 0.487, 21.193], [10.338, 8.907, 19.989], [2.887, 6.723, 15.47], [5.407, 7.134, 25.47], [6.157, 3.289, 19.948], [8.219, 0.131, 25.52], [3.43, 1.97, 21.628], [2.639, 1.881, 23.708], [8.663, 5.362, 21.352], [0.616, 5.103, 15.946], [5.084, 1.366, 20.648], [0.16, 7.134, 25.465], [8.219, 3.632, 25.519], [4.111, 8.88, 25.095], [6.776, 7.132, 23.996], [6.939, 6.824, 21.752], [0.112, 5.387, 23.507], [3.124, 5.314, 21.55], [7.887, 1.882, 23.708], [3.264, 0.362, 18.236], [5.101, 9.058, 20.666], [8.86, 4.443, 18.221], [1.526, 3.632, 23.991], [1.401, 10.285, 19.95], [8.218, 7.13, 25.521], [5.407, 0.133, 25.469], [7.888, 5.382, 23.707], [0.704, 0.815, 15.592], [5.876, 2.869, 16.431], [7.89, 8.881, 23.708], [5.408, 3.633, 25.47], [4.111, 5.381, 25.096], [7.462, 4.896, 19.766], [2.016, 3.562, 21.956], [4.112, 1.88, 25.097], [9.114, 9.119, 21.572], [10.411, 3.286, 18.666], [0.112, 8.886, 23.508], [5.361, 5.386, 23.513], [1.976, 2.728, 16.986], [0.159, 3.633, 25.463], [2.966, 3.632, 25.519], [1.822, 6.901, 21.883], [0.326, 0.657, 18.235], [8.766, 1.934, 21.704], [9.758, 5.756, 19.559], [6.776, 0.13, 23.997], [7.594, 8.823, 20.273], [9.845, 3.64, 21.279], [1.932, 5.192, 19.939], [2.967, 0.131, 25.519], [6.519, 0.071, 20.062], [0.112, 1.886, 23.506], [2.64, 8.882, 23.704], [2.24, 0.309, 21.752], [9.363, 5.381, 25.093], [6.775, 3.632, 23.996], [5.36, 1.887, 23.512], [3.58, 3.601, 14.081], [7.857, 8.186, 15.295], [2.966, 7.131, 25.518], [0.841, 7.117, 20.111], [2.639, 5.382, 23.706], [8.452, 5.814, 16.689], [4.471, 3.797, 21.105], [4.139, 9.077, 16.493], [4.933, 1.136, 16.334], [7.641, 1.803, 19.978], [4.989, 4.363, 13.047], [0.922, 3.618, 20.177], [7.285, 5.765, 14.097], [0.646, 5.936, 11.671], [1.233, 6.659, 16.152], [5.884, 10.223, 18.244], [5.739, 6.645, 16.227], [3.224, 2.206, 18.309], [0.442, 1.802, 16.917], [0.257, 7.731, 15.316], [5.921, 7.546, 20.409], [7.139, 3.078, 14.923], [7.761, 3.824, 13.43], [9.538, 2.67, 16.459], [7.548, 0.171, 21.983], [2.236, 8.573, 19.742], [7.35, 6.622, 15.564], [1.681, 3.64, 10.593], [4.412, 7.773, 15.342], [2.206, 2.147, 19.883], [9.254, 4.605, 12.791], [7.196, 3.358, 17.899], [6.199, 7.221, 18.802]]}, "structure_after_r2SCAN": {"cell_angstrom": [10.5, 10.5, 31.0], "elements": "O O Si Si O O O O O Si O O O Si Si Si O O Si O Si O O Si O Si O Si O O O O O O O Si Si O Si O Si Si Si O O O Si Si O Si O O O O Si O O Si O O O O O O Si O O O O O Si O Hf O O O O Hf Hf Hf O O O O O Hf O Hf O Hf O O O O Hf Hf O O Hf O O O Hf Hf Hf O O O O Hf O O Hf O O Hf Hf O O O O O O O O Hf O Hf O O O O Hf O O O Hf Hf O Hf O O Hf O O O O O O O Ga O O Tc O O Ga Tc O Tc O Ga O O O Tc O Ga O O O O", "tags": "0101110001010011111010110011101101100000001000010100000110111011010100112212122211112121211122221212111212221122211211221221111211121221222112121111111111111111111111111111", "positions_angstrom": [[4.548, 9.423, 6.52], [9.871, 3.478, 9.575], [1.286, 8.733, 9.13], [0.631, 2.549, 10.024], [3.75, 1.682, 13.504], [4.607, 9.878, 12.706], [8.358, 1.677, 8.691], [8.595, 7.397, 7.984], [8.01, 4.345, 7.796], [4.627, 6.417, 10.491], [7.079, 8.586, 6.031], [0.334, 1.454, 11.189], [4.397, 6.359, 8.908], [4.321, 5.8, 7.411], [5.555, 8.6, 12.392], [3.445, 0.477, 12.475], [8.828, 8.568, 10.267], [5.393, 7.581, 13.649], [9.699, 5.874, 11.808], [0.946, 1.65, 8.673], [9.363, 7.29, 9.401], [2.76, 8.645, 8.442], [5.907, 1.208, 9.906], [5.063, 10.147, 17.166], [8.089, 6.135, 5.805], [7.242, 4.876, 6.451], [7.144, 9.003, 12.266], [4.428, 1.881, 9.976], [4.842, 3.763, 15.735], [6.336, 0.711, 5.549], [4.968, 7.904, 11.043], [3.303, 5.788, 11.17], [6.229, 2.314, 7.588], [7.182, 3.277, 11.616], [1.594, 7.236, 17.641], [0.662, 1.818, 7.062], [0.393, 9.435, 6.455], [3.767, 2.085, 8.523], [6.037, 2.273, 5.99], [2.039, 2.406, 6.486], [8.977, 3.139, 8.26], [6.831, 1.205, 8.589], [0.665, 10.445, 11.696], [0.237, 0.528, 6.156], [6.647, 10.227, 7.968], [4.456, 2.57, 5.85], [3.451, 2.866, 7.105], [8.7, 8.679, 11.883], [1.895, 8.942, 6.013], [2.029, 4.888, 11.624], [9.952, 2.892, 6.977], [6.951, 3.549, 5.479], [3.434, 4.455, 7.387], [9.718, 8.455, 5.862], [8.378, 7.651, 6.397], [3.488, 0.979, 10.924], [2.307, 4.354, 13.137], [3.227, 8.516, 6.868], [9.789, 9.826, 12.328], [5.401, 2.867, 18.249], [1.92, 10.464, 12.746], [3.613, 6.975, 6.541], [4.644, 3.32, 10.656], [5.946, 5.537, 10.845], [6.135, 9.835, 6.47], [9.041, 5.977, 10.305], [0.512, 7.299, 9.306], [9.169, 7.256, 12.536], [0.296, 9.447, 8.068], [5.799, 5.492, 6.845], [5.8, 4.071, 11.496], [1.263, 9.523, 10.509], [2.353, -0.072, 23.765], [6.188, 8.682, 23.286], [5.315, 6.269, 20.45], [0.984, -0.068, 25.238], [10.346, 6.936, 21.42], [10.19, 1.678, 24.866], [2.352, 6.928, 23.764], [10.19, 8.676, 24.868], [8.024, 3.372, 21.664], [10.775, 0.283, 21.021], [11.094, 8.735, 19.789], [3.151, 6.398, 15.386], [6.233, 6.931, 25.244], [6.866, 3.094, 19.696], [9.045, -0.072, 25.294], [4.162, 1.784, 21.384], [3.465, 1.678, 23.482], [9.409, 5.14, 21.088], [0.804, 4.941, 16.414], [5.808, 1.158, 20.411], [0.985, 6.931, 25.239], [9.044, 3.428, 25.292], [4.937, 8.677, 24.869], [7.601, 6.928, 23.77], [7.719, 6.634, 21.518], [0.937, 5.184, 23.281], [3.844, 5.107, 21.304], [8.713, 1.678, 23.482], [3.811, 0.147, 18.167], [5.856, 8.829, 20.486], [9.543, 4.239, 17.913], [2.352, 3.428, 23.765], [2.192, 10.071, 19.71], [9.044, 6.927, 25.295], [6.233, -0.07, 25.243], [8.714, 5.179, 23.481], [1.058, 0.603, 15.437], [6.368, 2.68, 16.259], [8.715, 8.677, 23.482], [6.233, 3.43, 25.244], [4.937, 5.178, 24.87], [8.197, 4.686, 19.524], [2.768, 3.382, 21.734], [4.938, 1.677, 24.871], [9.843, 8.934, 21.347], [11.036, 3.028, 18.497], [0.938, 8.682, 23.282], [6.187, 5.183, 23.287], [2.524, 2.445, 16.748], [0.984, 3.429, 25.237], [3.792, 3.429, 25.292], [2.613, 6.707, 21.667], [0.908, 0.453, 18.085], [9.474, 1.725, 21.434], [10.494, 5.532, 19.304], [7.602, -0.073, 23.771], [8.342, 8.64, 20.013], [10.591, 3.436, 21.09], [2.634, 5.016, 19.701], [3.793, -0.072, 25.293], [7.212, -0.134, 19.798], [0.937, 1.683, 23.28], [3.466, 8.678, 23.478], [3.015, 0.102, 21.508], [10.189, 5.178, 24.867], [7.601, 3.428, 23.77], [6.186, 1.683, 23.286], [3.841, 3.526, 14.051], [8.081, 8.101, 15.231], [3.792, 6.928, 25.292], [1.538, 6.933, 19.945], [3.465, 5.178, 23.48], [8.766, 5.772, 16.63], [5.215, 3.604, 20.904], [4.495, 8.89, 16.366], [5.351, 0.957, 16.243], [8.347, 1.586, 19.698], [5.262, 4.268, 13.018], [1.614, 3.439, 19.933], [7.57, 5.646, 14.094], [0.808, 5.936, 11.686], [1.519, 6.483, 16.105], [6.428, 9.963, 18.034], [5.992, 6.474, 16.175], [3.834, 2.019, 18.047], [0.93, 1.6, 16.771], [0.524, 7.39, 15.117], [6.678, 7.333, 20.189], [7.534, 2.831, 14.689], [7.996, 3.634, 13.184], [10.027, 2.527, 16.351], [8.243, -0.023, 21.736], [2.994, 8.333, 19.56], [7.624, 6.525, 15.53], [1.726, 3.622, 10.606], [4.675, 7.526, 15.265], [2.887, 1.994, 19.672], [9.44, 4.55, 12.68], [7.785, 3.211, 17.648], [6.985, 7.062, 18.578]]}, "run_times": ["melt and quench of 2 cells with the learned potential PET-MAD, 64 runs (172 atoms): 3,094 to 6,171 s each on 4 vCPUs (AMD EPYC, Intel Xeon).", "r²SCAN relaxation, 128 runs (172 atoms): 133 to 1,219 s each on 16 vCPUs (AMD EPYC, Intel Xeon).", "HSE06 single point, 4 runs (172 atoms): 680 to 1,584 s each on 16 vCPUs (AMD EPYC, Intel Xeon)."]}